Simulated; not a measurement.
{"formula": "GdMnGe", "space_group": "Pnma", "property": "plasma frequency and Fermi velocity", "method": {"name": "r²SCAN", "program": "The DFT code and BoltzTraP2 26.3.1", "known_error": "In our tests on 28 metals, its plasma frequencies missed the measured ones by 13% in the median and were mostly too high, most of all in the magnets Fe and FeSn, at 1.7 and 2.6 times the measured."}, "notes": ["BoltzTraP2 interpolated the bands from 210 irreducible k-points. The sums over the Fermi surface are at 300 K, without spin–orbit coupling. The plasma frequency is Drude's, unscreened. All electrons are taken to have one mean free path λ, which isn't calculated. Correlations that make electrons heavier are left out.", "These are the figures of the magnetic order that is given, and can change much with that order.", "The remaining notes are on the crystal's structure and ground state.", "A real form can lie above another if it is made at high pressure or temperature. DFT can also misrank two forms, as r²SCAN puts rutile above anatase, and hcp Co above bcc.", "A non-collinear magnetic order, of which none was calculated, may be lower.", "r²SCAN can give a metal moments that are too large, or that the real one lacks, and can choose the wrong order.", "r²SCAN's large moments on Mn made several metals' volumes over 5% too large in our tests."], "caution": "The crystal's structure or ground state is in some doubt; see the notes after the results.", "values": {"plasma_frequency_eV": 0.98, "rms_fermi_velocity_1e5_m_per_s": 1.21, "resistivity_times_mean_free_path_1e-16_ohm_m2": 69.8, "lowest_plasma_frequency_eV": 0.51, "highest_plasma_frequency_eV": 1.25, "resistivity_times_mean_free_path_along_best_axis_1e-16_ohm_m2": 48.0, "resistivity_times_mean_free_path_along_worst_axis_1e-16_ohm_m2": 181}, "structure": {"cell": {"a": 7.196, "b": 4.183, "c": 8.15}, "sites": [["Gd", "4c", 0.0194, 0.25, 0.1746], ["Mn", "4c", 0.1403, 0.25, 0.5586], ["Ge", "4c", 0.2794, 0.25, 0.8806]], "relaxed_in": "r²SCAN", "starting_structure": "a measured one from the Crystallography Open Database"}, "ground_state": {"method": "r²SCAN", "program": "dft", "energy_above_hull_meV_per_atom": 10, "magnetic_order": "antiferromagnetic"}, "notes_on_the_results": {"notes": ["The plasma frequency is 1.25 eV along b, 1.04 along c and 0.51 along a, with a root mean square of 0.98. On their own k-mesh, these sums have 0.52 states per eV and atom at the Fermi level.", "The resistivity times λ is 48.0 × 10⁻¹⁶ Ω m² along b, 60.1 along c and 181 along a, with a harmonic mean of 69.8.", "The remaining notes are on the crystal's structure and ground state.", "The crystal lies 10 meV per atom above another structure of this formula, one built by analogy with a form of GdMnSi, in space group P4/nmm.", "In its magnetic order, a distortion shifts atoms by up to 0.01 Å, which is averaged out in the structure that is given."]}, "run_times": {"this_property": ["r²SCAN single point with band energies, 7 runs (24 atoms, 180 k-points, spin-polarised): from 1.8 min (bands at 42 k-points) to 4.8 min (bands at 160 k-points) on 16 vCPUs (AMD EPYC), summing to 26 min.", "BoltzTraP2, band interpolation and Boltzmann transport, 3 runs (24 atoms): from 3 s (20 bands, 42 irreducible k-points) to 3 s (18 bands, 210 irreducible k-points) on 4 vCPUs (AMD EPYC), summing to 9 s.", "Together these used 7.0 vCPU-hours."]}}